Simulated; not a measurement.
{"formula": "ZnGa2GeN4", "space_group": "I-42m", "property": "point defect", "of": {"defect": "Ni on Zn's site"}, "method": {"name": "r²SCAN supercell at one k-point, searched from several starting structures in PBEsol, corrected for its size, and set against HSE06's band edges", "program": "VASP 6.6.1, with our DFT code for the band edges and the permittivity, and pydefect 0.10.1 for the correction", "known_error": "Twenty-nine levels of Ti to Cu, nearly all in tetrahedral semiconductors, were 0.2 eV from measured ones on average, but both in gaps of over 3.5 eV were 0.8 too high; formation energies were 0.5 eV off for Schottky and Frenkel pairs, nearly all in halides, and a like calculation of neutral oxygen vacancies was 0.8 eV off."}, "notes": ["Charges from +4 to −2 were calculated, in a supercell of 80 atoms whose images lie 10.0 Å apart. There, at one mean-value k-point, away from Γ, VASP relaxed 33 defect structures with PBEsol, and then, with r²SCAN, the best at each charge that the defect held. A relaxation stops, often at its first step in the second functional, once it is predicted to gain under 4 meV more in the first or 8 meV in the second, and that gain is counted. One that runs out of steps may have up to 50 meV left. The size correction (after Kumagai and Oba) uses a static permittivity of 9.9 to 10.1 by axis.", "An electron that might trap itself beside it wasn't sought. Only the nearest neighbours are listed, so longer bonds may be left out. HSE06 often makes so wide a gap too narrow, by a few tenths of an eV or, in the widest, by over 2 eV, so levels may lie further from one edge or both than is given, and one just inside the true gap may be missed. The edges' error also passes into the formation energies of charged states, and of those with a shallow or localised carrier.", "The remaining notes are on the crystal's structure and ground state.", "The gap in r²SCAN is typically 20 to 30% too narrow, by our tests."], "caution": "Some of these results are doubtful; see the notes after them.", "values": {"host_band_gap_eV": 2.99, "stable_charges": [1, 0], "further_charges_may_be_stable": true, "transition_levels": [{"charges": "+1/0", "above_valence_band_eV": 1.09, "below_conduction_band_eV": 1.9}], "formation_energy_with_fermi_level_at_valence_band_top_eV": {"+2": 2.48, "+1": 1.56, "0": 2.66, "-1": 5.82}, "formation_energy_with_fermi_level_in_mid_gap_eV": 2.66, "growth_for_these_energies": {"chemical_potentials_from_elements_at_0_K_eV": {"Ni": -1.1, "Zn": 0.0}, "in_equilibrium_with": ["the phases into which the crystal would decompose, in its place", "elemental Ge", "elemental Zn", "solid ZnGeN₂ from the Materials Project", "solid Ni₃Zn₂₂ from the Materials Project"]}, "unpaired_electrons": {"+1": 3, "0": 2}, "capture_of_a_carrier": {"charge_before": 1, "captures": "electron", "zero_phonon_line_eV": 1.89, "relaxation_energy_eV": 0.45, "mean_phonon_energy_meV": 63, "huang_rhys_factor": 7.1, "classical_barrier_to_nonradiative_capture_eV": 1.15, "emission_peak_if_radiative_eV": 1.44, "emission_width_at_300_K_eV": 0.43}}, "structure": {"cell": {"a": 4.524, "c": 8.867}, "sites": [["Zn", "2a", 0, 0, 0], ["Ga", "4d", 0, 0.5, 0.25], ["Ge", "2b", 0, 0, 0.5], ["N", "8i", 0.234, 0.234, 0.3748]], "relaxed_in": "r²SCAN", "starting_structure": "a calculated one from the Alexandria database"}, "ground_state": {"method": "r²SCAN", "program": "our DFT code", "energy_above_hull_meV_per_atom": 6, "magnetic_order": "none"}, "notes_on_the_results": {"notes": ["Aligned by the mean electrostatic potential, HSE06's valence-band top lies 0.61 eV below r²SCAN's, and its conduction-band bottom 0.28 eV above r²SCAN's, whose gap is 2.11 eV with the supercell's settings. Unless it is said below, a deep level stays put while those edges move, so its depth changes by that edge's shift.", "No negative state was found to be stable in the gap (though the crossing (0/−1) lies only 0.17 eV inside the conduction band).", "At a charge of 0, with two unpaired electrons and 84% of the atoms' spin on one Ni, it has 4 N at 2.00 to 2.02 Å, where Zn had 4 N at 2.03 Å. At a charge of +1, with three unpaired electrons and 66% of the atoms' spin on one Ni, it has 4 N at 1.95 Å, where Zn had 4 N at 2.03 Å.", "By these energies the crystal can't form from N₂ at 1000 K and 1 bar (−1.03 eV for N), so, of the growths that its competing phases allow, the one that needs the least of that gas is taken, whether or not it is the best. These energies put the crystal 6 meV per atom above its competing phases of other formulas, which is within the functional's error, so it is taken as level with them, which narrows the chemical potentials' range or fixes them.", "At a charge of +1 the defect can capture an electron from the conduction-band bottom, which frees 1.89 eV. The atoms then move, by 1.2 amu^½ Å in mass-weighted distance, and give 0.45 eV to phonons, so the emission peaks at 1.44 eV. Of that relaxation, 0.16 eV is the correction for the cell's size, mostly for the ions' polarisation beyond it. The motion and its forces are only those within the cell. By the forces that set off that motion, the phonons' mean energy is 63 meV, and so the Huang–Rhys factor is 7.1. That makes the band 0.40 eV wide at half its height in the cold, and 0.43 eV at 300 K. The two states' parabolas cross 1.2 eV up, which is the classical barrier to capture without light. Any error in HSE06's gap passes into these energies. Stiff modes rule the phonons' mean energy, so the Huang–Rhys factor is a lower bound. This isn't the light of a transition within Ni's own d or f shells, which wasn't calculated. In our tests in GaN, this method's emission peaks were 0.15 to 0.9 eV too low.", "Where Ni has a partly filled d or f shell, its levels are less sure, since r²SCAN misplaces such a shell. At a charge of +2 a state with two unpaired electrons lay lowest in PBEsol, but had some of its charge in a band. So the one that was kept, with no unpaired electrons, may be an excited state, and that charge more stable than it seems.", "These numbers aren't settled, and are only for information. With the Fermi level at the valence-band top, the formation energy came out at 3.23 eV at a charge of +4.", "With the Fermi level at the valence-band top, the formation energy is 10.09 eV at a charge of −2. By these runs that charge is never stable, and in a larger cell the defect may not keep it."]}, "run_times": {"this_property": ["Our DFT code, r²SCAN single point (8 atoms, 5×5×5 k-mesh): 7 s on 4 vCPUs (AMD EPYC).", "Our DFT code, HSE06 single point (8 atoms, 5×5×5 k-mesh): 13 s on 16 vCPUs (AMD EPYC).", "Our DFT code, r²SCAN single point with band energies (8 atoms, 245 k-points, bands at 4 k-points): 8 s on 4 vCPUs (AMD EPYC).", "Our DFT code, r²SCAN DFPT Γ-point phonons, permittivity and Born charges with their ground state (8 atoms, 147 k-points, further k-points of its own for the field's response): 83 s on 4 vCPUs (Intel Xeon Platinum 8488C).", "pydefect, finite-size charge corrections, 38 runs: 2 to 3 s each on 4 vCPUs, summing to 89 s.", "Its runs, timed or not, include those on the perfect crystal, and any on an element, but not those behind its hull of competing phases."]}}